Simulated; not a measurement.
{"material": "amorphous SiO₂/largely crystalline HfO₂ with an oxide layer of 75% Nd and 25% Sr", "family": "dipole layers between amorphous silica and largely crystalline hafnia", "design": {"dopant": "Nd", "codopant": "Sr", "share": 25}, "added_cations_1e14_per_cm2": {"Nd": 5.44, "Sr": 1.81}, "method": "Learned potentials made this structure. NEP89 quenched the two films, and PET-MAD relaxed them, and then, with every mass set to 25 u, melted the middle of the stack at 5000 K, held it at 3200 K for 4.5 ps, cooled it to 1400 K in 9 ps and then to 100 K, and relaxed it. r²SCAN in our DFT code at 500 eV (PAW, Γ point, dipole correction) then relaxed it for up to 12 steps, towards 0.12 eV/Å. Atoms tagged 0 stayed where the potentials put them, and those tagged 2 moved as one body. The undoped stacks' and crystalline oxides' values were calculated beforehand in our DFT code, with the same PAW files. A threshold shift is the vacuum step of a blank, which is the same stack with a layer of HfO₂, less this stack's. The learned potential is poor for open 4f shells, so it melted La in place of Nd, and only the DFT relaxation tells the two apart. There Nd is trivalent, with its 4f electrons held in the core, so their levels are left out of the gap.", "check_against_measurements": "This method missed its check: for six elements, differences between mean shifts were 0.32 V off, where 0.25 was allowed and predicting no change gives 0.44. That supports a large change's direction, and not its size. The other quantities are unchecked. No measured shift was compared for Nd. Measured with Sr alone, in other stacks: the most negative of five caps of unknown dose (Kirsch et al., Applied Physics Letters, 2008), whose shifts were 0.25 to 0.6 V in size (Sivasubramani et al., VLSI Symposium 2007).", "limits": "There is no silicon channel, gate metal or fixed charge, and the layer was put at the interface by hand. The potentials have no explicit long-range electrostatics. PET-MAD's energies favour large dipoles more than r²SCAN's do, so it probably exaggerates differences between layers. The slab's free faces can set its gap. The melt's height is fixed by an assumed volume for each oxide, which the added thickness mostly repeats.", "note": "This is one small glass. Its step scatters from glass to glass by 0.6 to 1.2 V, depending on the layer, so only the mean of many is a prediction. A state's shares are as our DFT code divides it among the atoms, and another division would give other shares.", "caution": "Some of these results are doubtful; see the notes after them.", "zero_of_the_shifts": "The blank only adds HfO₂ to HfO₂, which should shift nothing, yet its vacuum step lies 0.26 ± 0.05 V from that of the stack with no layer, for an unknown cause. So the zero of these shifts is unsure by about that much, and those from the blank were mostly more negative than the measured ones.", "threshold_shift_of_all_cells_V": {"mean": -0.916, "standard_error": 0.079, "cells": 127, "mean_from_the_stack_with_no_layer": -0.652}, "r2SCAN": {"vacuum_step_hafnia_less_silica_eV": -0.959, "slab_gap_eV": 4.054, "highest_filled_state_shares": {"Si": 0.01, "O": 0.95, "Hf": 0.01, "Nd": 0.03, "Sr": 0.01}, "lowest_empty_state_shares": {"Si": 0.0, "O": 0.4, "Hf": 0.59, "Nd": 0.01, "Sr": 0.0}, "threshold_shift_V": -1.016, "largest_force_left_eV_per_angstrom": 0.136, "dopants": {"Nd": {"effective_coordination_number": 5.36, "oxygen_bond_angstrom": 2.382, "share_of_its_oxygens_on_Si": 0.39, "share_of_its_oxygens_on_Hf": 0.52}, "Sr": {"effective_coordination_number": 5.49, "oxygen_bond_angstrom": 2.56, "share_of_its_oxygens_on_Si": 0.4, "share_of_its_oxygens_on_Hf": 0.4}}, "Si_O_Si_bridges": 44, "oxygens_on_one_Si": 8, "O_O_bonds": 0}, "structure_from_the_learned_potentials": {"cell_angstrom": [10.5, 10.5, 29.0], "elements": "Si Si O O O Si O Si Si O O Si O O Si O O O O O O Si O O Si Si Si Si O O O Si O O O O Si O Si O O O O O Si O O O Si O O Si O Si O O Si O O O Si O Si O O O O O Si O Si O O O O Hf O Hf O Hf O O Hf O Hf Hf O O Hf O O O Hf O Hf O Hf O O O Hf O Hf O Hf Hf O Hf O O O O O O O O O O O O Hf O O O O Hf Hf O O Hf O O O Hf Hf Hf O Hf O O Hf O O O O O O Nd Sr O Sr O O Nd O Nd O O O Nd Nd Nd O", "tags": "0110110001000111101101101011110110011101111111001001001110100000110001002121111122221222211212122111112211122121112121212212121212222122211122111111111111111111111", "positions_angstrom": [[5.265, 9.789, 6.056], [7.432, 5.877, 9.071], [2.096, 2.689, 16.616], [4.364, 3.748, 6.461], [8.452, 5.305, 10.198], [3.333, 5.626, 13.782], [2.082, 4.79, 7.111], [4.171, 7.804, 8.069], [0.012, 1.104, 6.783], [5.323, 9.73, 10.397], [4.382, 6.175, 7.789], [0.307, 8.926, 5.791], [2.952, 1.602, 7.266], [9.589, 2.985, 10.845], [9.552, 9.372, 10.811], [6.446, 5.356, 12.698], [4.604, 6.666, 14.031], [5.263, 8.869, 7.433], [1.322, 9.204, 13.972], [9.233, 0.377, 10.228], [6.665, 4.502, 8.582], [5.448, 8.101, 10.432], [1.771, 2.922, 9.015], [0.81, 10.486, 5.894], [8.535, 1.735, 10.643], [8.231, 9.89, 6.028], [0.628, 5.562, 12.878], [6.038, 6.854, 13.204], [3.087, 9.956, 12.064], [0.56, 9.449, 11.438], [0.596, 0.721, 8.281], [5.52, 4.077, 12.369], [0.632, 4.24, 13.78], [3.448, 6.298, 5.42], [4.139, 8.991, 5.13], [7.142, 7.398, 14.189], [4.036, 0.136, 10.923], [7.483, 2.225, 9.563], [2.056, 1.378, 8.599], [10.218, 6.603, 13.74], [9.433, 8.311, 9.579], [0.288, 5.26, 11.282], [6.526, 7.118, 9.68], [6.167, 0.29, 13.923], [9.867, 4.504, 10.188], [4.936, 1.278, 11.686], [1.498, 8.148, 5.0], [10.365, 4.466, 8.588], [1.507, 10.109, 12.635], [6.758, 9.815, 5.37], [2.825, 8.132, 7.211], [6.228, 3.205, 9.398], [8.307, 6.558, 7.881], [2.994, 7.885, 5.603], [4.035, 7.806, 9.668], [3.016, 0.654, 9.734], [6.212, 1.314, 12.726], [8.932, 0.849, 6.42], [8.515, 8.994, 11.957], [9.318, 9.075, 5.102], [3.603, 5.219, 6.681], [0.397, 2.699, 6.672], [4.455, 2.186, 7.067], [5.073, 0.924, 6.23], [5.599, 3.727, 10.803], [4.016, 4.369, 12.932], [5.297, 2.321, 8.466], [10.45, 8.149, 7.21], [1.056, 3.74, 7.781], [5.534, 7.757, 11.985], [9.045, 8.014, 8.039], [8.076, 9.159, 7.461], [2.11, 5.599, 23.94], [3.922, 7.21, 18.276], [9.106, 5.599, 23.937], [9.152, 8.434, 18.524], [3.855, 4.249, 18.394], [3.886, 5.795, 19.849], [0.328, 9.818, 18.31], [7.454, 0.696, 19.846], [9.099, 2.789, 23.996], [2.105, 0.348, 23.946], [0.357, 1.64, 23.574], [0.361, 0.387, 21.99], [9.126, 3.455, 18.372], [9.112, 9.478, 22.477], [9.111, 0.35, 23.948], [0.356, 3.113, 22.188], [3.858, 6.888, 23.572], [3.789, 9.802, 18.323], [2.855, 5.185, 15.23], [5.607, 8.038, 23.999], [7.294, 5.947, 19.918], [5.603, 0.348, 23.933], [2.15, 8.403, 18.547], [7.366, 0.381, 21.99], [2.109, 4.226, 22.469], [9.111, 4.512, 20.16], [2.078, 4.47, 20.342], [9.09, 1.788, 20.172], [5.708, 3.284, 18.413], [5.628, 9.73, 20.286], [9.103, 4.224, 22.47], [7.344, 5.635, 21.99], [0.403, 5.919, 19.912], [3.836, 0.45, 19.934], [5.458, 1.691, 19.623], [5.601, 4.228, 22.473], [2.11, 2.791, 23.997], [7.299, 7.327, 18.298], [2.108, 8.041, 23.998], [2.08, 9.721, 20.33], [0.152, 2.103, 18.272], [5.635, 4.46, 20.329], [7.362, 8.359, 22.187], [9.126, 9.746, 20.289], [5.603, 5.596, 23.951], [9.091, 7.044, 20.044], [3.846, 0.379, 21.985], [0.389, 7.249, 18.333], [5.608, 9.47, 22.469], [5.6, 2.789, 23.997], [2.17, 6.979, 20.075], [3.859, 8.355, 22.18], [5.706, 8.885, 16.542], [3.853, 1.639, 23.566], [1.983, 3.276, 18.47], [3.855, 3.103, 22.172], [5.582, 7.003, 20.114], [7.357, 6.888, 23.574], [0.361, 8.359, 22.177], [0.362, 5.636, 21.985], [7.35, 3.109, 22.178], [0.275, 0.666, 19.84], [0.361, 6.892, 23.568], [2.109, 9.477, 22.471], [3.862, 5.632, 21.988], [5.54, 8.498, 18.531], [7.556, 2.121, 18.171], [1.096, 1.107, 13.022], [7.353, 1.642, 23.568], [9.113, 8.039, 24.0], [7.152, 4.721, 18.262], [9.133, 4.524, 16.554], [1.998, 8.249, 16.534], [5.44, 2.593, 16.566], [7.731, 1.502, 12.062], [3.712, 8.899, 15.158], [0.947, 0.414, 16.145], [0.546, 4.694, 18.268], [9.751, 2.377, 13.628], [2.162, 6.231, 12.861], [6.019, 2.858, 13.326], [3.65, 2.632, 15.042], [9.156, 7.722, 16.422], [6.929, 0.532, 16.198], [9.052, 0.465, 15.227], [2.253, 1.694, 19.693], [3.295, 0.494, 15.336], [9.288, 8.761, 14.057], [0.654, 6.014, 16.093], [7.504, 6.172, 16.26], [7.51, 9.899, 18.296]]}, "structure_after_r2SCAN": {"cell_angstrom": [10.5, 10.5, 29.0], "elements": "Si Si O O O Si O Si Si O O Si O O Si O O O O O O Si O O Si Si Si Si O O O Si O O O O Si O Si O O O O O Si O O O Si O O Si O Si O O Si O O O Si O Si O O O O O Si O Si O O O O Hf O Hf O Hf O O Hf O Hf Hf O O Hf O O O Hf O Hf O Hf O O O Hf O Hf O Hf Hf O Hf O O O O O O O O O O O O Hf O O O O Hf Hf O O Hf O O O Hf Hf Hf O Hf O O Hf O O O O O O Nd Sr O Sr O O Nd O Nd O O O Nd Nd Nd O", "tags": "0110110001000111101101101011110110011101111111001001001110100000110001002121111122221222211212122111112211122121112121212212121212222122211122111111111111111111111", "positions_angstrom": [[5.265, 9.789, 6.056], [7.453, 5.86, 9.077], [1.715, 2.334, 16.13], [4.364, 3.748, 6.461], [8.474, 5.281, 10.206], [3.36, 5.293, 13.757], [2.082, 4.79, 7.111], [4.171, 7.804, 8.069], [0.012, 1.104, 6.783], [5.341, 9.658, 10.446], [4.382, 6.175, 7.789], [0.307, 8.926, 5.791], [2.952, 1.602, 7.266], [9.604, 2.936, 10.803], [9.604, 9.373, 10.765], [6.448, 5.17, 12.706], [4.598, 6.369, 14.026], [5.263, 8.869, 7.433], [1.154, 8.994, 13.75], [9.182, 0.323, 10.131], [6.665, 4.502, 8.582], [5.43, 8.026, 10.458], [1.78, 2.921, 9.012], [0.81, 10.486, 5.894], [8.549, 1.699, 10.566], [8.231, 9.89, 6.028], [0.692, 5.315, 12.781], [5.991, 6.666, 13.178], [3.097, 9.86, 12.045], [0.648, 9.616, 11.229], [0.596, 0.721, 8.281], [5.541, 3.885, 12.337], [0.76, 3.94, 13.601], [3.448, 6.298, 5.42], [4.139, 8.991, 5.13], [7.14, 7.185, 14.114], [4.019, 0.064, 10.895], [7.568, 2.206, 9.42], [2.056, 1.378, 8.599], [10.176, 6.207, 13.665], [9.453, 8.276, 9.57], [0.396, 5.172, 11.18], [6.528, 7.081, 9.699], [6.102, 0.027, 13.643], [9.873, 4.451, 10.165], [4.874, 1.26, 11.616], [1.498, 8.148, 5.0], [10.365, 4.466, 8.588], [1.499, 10.047, 12.563], [6.758, 9.815, 5.37], [2.825, 8.132, 7.211], [6.295, 3.166, 9.347], [8.307, 6.558, 7.881], [2.994, 7.885, 5.603], [4.02, 7.788, 9.664], [3.013, 0.603, 9.706], [6.202, 1.187, 12.604], [8.932, 0.849, 6.42], [8.671, 8.95, 11.969], [9.318, 9.075, 5.102], [3.603, 5.219, 6.681], [0.397, 2.699, 6.672], [4.455, 2.186, 7.067], [5.073, 0.924, 6.23], [5.703, 3.604, 10.778], [3.996, 4.134, 12.768], [5.297, 2.321, 8.466], [10.45, 8.149, 7.21], [1.056, 3.74, 7.781], [5.439, 7.588, 11.994], [9.045, 8.014, 8.039], [8.076, 9.159, 7.461], [1.908, 4.883, 23.524], [3.732, 6.534, 17.896], [8.904, 4.883, 23.521], [8.95, 7.752, 18.138], [3.643, 3.581, 18.015], [3.71, 5.123, 19.445], [0.133, 9.144, 17.924], [7.236, 0.005, 19.436], [8.897, 2.073, 23.58], [1.903, -0.368, 23.53], [0.155, 0.924, 23.158], [0.159, -0.329, 21.575], [8.915, 2.75, 17.965], [8.911, 8.762, 22.061], [8.909, -0.366, 23.532], [0.154, 2.397, 21.772], [3.656, 6.172, 23.156], [3.55, 9.107, 17.935], [2.92, 4.688, 15.144], [5.406, 7.322, 23.584], [7.083, 5.244, 19.489], [5.402, -0.368, 23.517], [1.96, 7.711, 18.211], [7.164, -0.335, 21.574], [1.907, 3.51, 22.053], [8.898, 3.805, 19.755], [1.838, 3.758, 19.927], [8.876, 1.1, 19.735], [5.503, 2.621, 17.958], [5.428, 9.041, 19.864], [8.901, 3.508, 22.055], [7.142, 4.919, 21.574], [0.186, 5.232, 19.531], [3.639, -0.227, 19.519], [5.241, 0.996, 19.148], [5.399, 3.512, 22.057], [1.908, 2.075, 23.581], [7.072, 6.628, 17.835], [1.906, 7.325, 23.582], [1.87, 9.033, 19.938], [-0.031, 1.436, 17.891], [5.463, 3.765, 19.898], [7.16, 7.643, 21.772], [8.932, 9.061, 19.898], [5.401, 4.88, 23.535], [8.854, 6.346, 19.637], [3.644, -0.337, 21.569], [0.222, 6.593, 18.027], [5.407, 8.754, 22.053], [5.399, 2.073, 23.581], [1.995, 6.271, 19.716], [3.657, 7.639, 21.764], [5.43, 8.427, 16.176], [3.651, 0.923, 23.15], [1.765, 2.655, 18.07], [3.653, 2.387, 21.756], [5.398, 6.318, 19.72], [7.155, 6.172, 23.158], [0.159, 7.643, 21.762], [0.16, 4.92, 21.569], [7.149, 2.393, 21.762], [0.075, -0.027, 19.445], [0.159, 6.176, 23.152], [1.908, 8.761, 22.055], [3.66, 4.916, 21.572], [5.349, 7.836, 18.104], [7.329, 1.437, 17.758], [1.274, 1.036, 13.147], [7.152, 0.926, 23.152], [8.911, 7.323, 23.584], [7.001, 4.038, 17.79], [8.977, 3.693, 16.014], [1.789, 7.521, 16.168], [5.169, 1.99, 16.135], [7.703, 1.453, 11.949], [3.425, 8.446, 14.92], [0.797, -0.027, 15.944], [0.282, 4.042, 17.871], [9.69, 2.175, 13.862], [2.193, 6.055, 12.935], [6.022, 2.684, 13.317], [3.292, 2.123, 14.594], [9.086, 7.024, 16.147], [6.664, -0.032, 15.887], [8.896, -0.056, 15.089], [2.074, 0.993, 19.182], [3.166, 0.037, 15.254], [9.27, 8.348, 14.03], [0.631, 5.392, 15.818], [7.501, 5.49, 15.851], [7.327, 9.209, 17.903]]}, "notes_on_the_results": {"known_limit": "Where our DFT code holds a lanthanide's 4f shell in the core, it uses pslibrary's PAW files with an added f projector. That projector was set by agreement with VASP, so a repeat in VASP isn't wholly independent. "}, "run_times": ["melt and quench of 2 cells with the learned potential PET-MAD, 64 runs (163 atoms): 2,033 to 6,012 s each on 4 vCPUs (AMD EPYC, Intel Xeon).", "r²SCAN relaxation in our DFT code, 127 runs (163 atoms): 137 to 803 s each on 16 vCPUs (AMD EPYC, Intel Xeon).", "HSE06 single point in our DFT code, 4 runs (163 atoms): 498 to 912 s each on 16 vCPUs (AMD EPYC, Intel Xeon)."]}